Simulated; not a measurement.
{"formula": "CuZnF5", "space_group": "P2_1/c", "property": "altermagnetism and spin splitting", "method": {"name": "r²SCAN", "program": "dft", "known_error": "Its classing of a given order agreed with a second analysis for all 137 antiferromagnets in our tests, so it is as sure as the calculated order and structure."}, "notes": ["In the calculated order, spins are opposed in all of the Cu–Cu pairs at 3.58 Å and in none at 5.01 Å. The real crystal's pattern can be another.", "The remaining notes are on the crystal's structure and ground state.", "r²SCAN can choose the wrong magnetic order, or give one to a crystal that really has none."], "caution": "The crystal's structure or ground state is in some doubt; see the notes after the results.", "structure": {"cell": {"a": 5.01, "b": 9.583, "c": 7.162, "beta": 110.31}, "sites": [["Cu", "4e", 0.089, 0.2446, 0.4035], ["Zn", "4e", 0.4827, 0.0088, 0.7409], ["F", "4e", 0.1327, 0.5873, 0.2008], ["F", "4e", 0.1133, 0.1935, 0.6612], ["F", "4e", 0.2391, 0.6491, 0.6446], ["F", "4e", 0.3327, 0.1044, 0.01], ["F", "4e", 0.4032, 0.1187, 0.4522]], "relaxed_in": "r²SCAN", "starting_structure": "a calculated one from the Materials Project"}, "values": {"is_altermagnet": false, "largest_spin_moment_within_a_sphere_μB": 1.17, "best_other_order_less_best_altermagnet_meV_per_magnetic_atom": -9.6}, "ground_state": {"method": "r²SCAN", "program": "dft", "energy_above_hull_meV_per_atom": 42, "magnetic_order": "antiferromagnetic"}, "notes_on_the_results": {"notes": ["It isn't an altermagnet, since an inversion takes one spin's atoms to the other's, which makes the two spins' bands the same at every k-point. Of the orders that were searched, the best altermagnet lies 9.6 meV per Cu higher. That compares the best order of each sort on the structure and k-points of the search's rougher runs, and so leaves out what each gains by relaxing.", "The remaining notes are on the crystal's structure and ground state.", "Without a U, the gap in r²SCAN of a compound with moments on an open d shell can be several times too narrow."]}}